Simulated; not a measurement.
{"material": "amorphous Al₃₇Zr₃₂Ge₃₁ oxide", "family": "optical oxide films and glasses", "design": {"base": "Al", "second": "Ge", "second_percent": 31, "third": "Zr", "third_percent": 32, "fourth": null, "fourth_percent": 0}, "nominal_atomic_percent": {"Al": 13.14, "Ge": 11.01, "O": 64.48, "Zr": 11.37}, "method": "One cell of this glass, which learned potentials quenched from the melt and DFT then relaxed. One cell's values scatter about the glass's. Springs kept the hot anions from pairing. So fast a quench leaves more disorder than a real glass has, and the composition may really crystallise or unmix. VASP then calculated the cells in r²SCAN+rVV10 at one k-point, without spin. A cell counts as relaxed if no force is over 0.15 eV/Å. A learned potential proposes how the ions follow a strain or a field, and directions in which it slides are pinned. That can leave one cell's modulus a fifth too high. The moduli are Voigt's averages, an upper bound. Neighbours are counted within 1.32 times the cation's usual distance to its three nearest anions, and their means are over the cations. The mean bond length averages each kind of bond's median. The formation energy is from the elements' crystals and molecules, whose runs had their own cutoff and k-meshes, with no correction. The electrons' responses are plain r²SCAN's. The spectrum is of independent electrons on a finer mesh, with the empty bands raised by HSE06's shift. Tauc's line is fitted where α is 30,000 to 200,000 per cm, and no gap is given where it ends well below the cells' lowest transitions. The index is at 633 nm, from ε∞ in a finite field, with that spectrum's dispersion.", "check_against_measurements": {"summary": "Against measurements on dense films and bulk glasses of oxides and oxynitrides, this method's mean error, and its root-mean-square error in a change, were: density 1% low and 5% (45 cases); Young's modulus 18% low and 21% (29 cases); index 1% high and 3% (34 cases); dielectric constant κ 3% low and 37% (76 cases); Tauc gap 13% low and 23% (31 cases, and 1 with no value). Over amorphous materials of all sorts, they were 1% high and 2% for 50 bond lengths, and 1% high and 13% for 53 coordination numbers. No formation energy or thermal conductivity was compared.", "properties": {"density": {"bar": "met", "least_change_taken_as_resolved": "12%"}, "Young's modulus": {"bar": "missed, with an error in a change of 21% (23% among films), against a bar of 11% and 64% for predicting no change", "least_change_taken_as_resolved": "26%"}, "refractive index": {"bar": "missed, with an error in a change of 4.1% among films, against a bar of 3.5% and 19% for predicting no change", "least_change_taken_as_resolved": "7%"}, "dielectric constant κ": {"bar": "missed, with an error in a change of 37% (45% among films), against a bar of 15% and 90% for predicting no change", "least_change_taken_as_resolved": "57%"}, "Tauc gap": {"bar": "missed, with an error in a change of 23%, against a bar of 9% and 39% for predicting no change", "least_change_taken_as_resolved": "26%"}, "mean bond length": {"bar": "missed, with an error in a change of 2.7% among films, against a bar of 2% and 22% for predicting no change", "least_change_taken_as_resolved": "4%"}, "mean coordination number": {"bar": "missed, with an error in a change of 13% (15% among films), against a bar of 10% and 69% for predicting no change", "least_change_taken_as_resolved": "17%"}}}, "known_limit": "In the comparison with measurements, five of nine films with much La or Zr had a calculated κ of 1.6 to 1.8 times the measured one, though two of LaLuO₃ had a third too little. So a rise in κ that comes from adding either may not be real.", "atoms_in_the_cell": {"Al": 14, "Ge": 11, "O": 65, "Zr": 11}, "density_g_per_cm3": 4.251, "youngs_modulus_gpa": 109.33, "mean_coordination": 5.111, "mean_bond_length_angstrom": 1.933, "formation_energy_ev_per_atom": -2.837, "static_dielectric_constant": 11.959, "refractive_index": 1.859, "tauc_gap_ev": 5.286, "bulk_modulus_gpa": 85.336, "shear_modulus_gpa": 42.492, "electronic_dielectric_constant": 3.368, "hse06_gap_between_levels_at_gamma_ev": 4.797, "failures": [], "structure_from_the_learned_potential": {"cubic_cell_side_angstrom": 10.817, "positions_angstrom": {"Al": [[0.505, 2.303, 3.504], [0.67, 3.354, 0.408], [6.933, 1.319, 1.572], [0.011, 7.581, 3.053], [4.083, 4.377, 7.12], [6.198, 8.154, 0.089], [5.637, 5.688, 0.958], [8.973, 2.162, 9.734], [8.421, 0.945, 6.81], [3.384, 1.325, 4.466], [0.601, 0.807, 5.984], [9.514, 3.312, 5.619], [4.72, 0.31, 7.359], [0.926, 7.534, 8.39]], "Ge": [[4.261, 8.507, 6.057], [8.958, 5.27, 1.179], [8.602, 5.363, 4.189], [7.48, 3.783, 8.046], [8.253, 8.928, 1.898], [9.394, 5.62, 8.994], [6.994, 9.541, 6.382], [9.602, 0.648, 1.488], [1.109, 8.601, 5.482], [3.017, 2.838, 1.819], [2.83, 9.408, 3.156]], "O": [[2.319, 4.441, 6.728], [1.582, 1.396, 4.634], [0.068, 3.725, 4.402], [5.732, 9.164, 5.105], [1.231, 7.12, 1.827], [6.951, 8.175, 7.446], [2.042, 5.679, 4.209], [3.908, 6.524, 0.67], [0.491, 9.934, 6.408], [8.035, 10.713, 2.081], [6.529, 0.311, 7.126], [10.805, 7.317, 4.816], [4.901, 4.312, 0.02], [2.466, 4.452, 1.319], [4.952, 5.349, 2.781], [9.431, 6.127, 2.776], [10.088, 3.995, 1.183], [4.004, 1.105, 6.028], [3.506, 3.432, 8.646], [9.367, 6.32, 10.602], [3.665, 0.1, 3.225], [6.122, 7.338, 1.664], [9.991, 8.608, 1.877], [8.505, 1.773, 0.606], [3.864, 7.933, 3.182], [2.499, 9.54, 1.365], [1.636, 7.443, 6.773], [5.691, 1.106, 0.39], [3.709, 2.79, 3.406], [4.316, 0.877, 8.961], [1.283, 2.371, 1.887], [4.867, 6.887, 5.916], [1.996, 10.248, 9.873], [6.335, 2.223, 2.895], [6.936, 5.862, 4.391], [10.109, 1.179, 3.004], [7.129, 2.522, 9.282], [7.676, 8.363, 3.427], [3.98, 5.967, 8.241], [9.422, 5.303, 5.702], [7.289, 4.902, 1.307], [4.36, 9.38, 7.523], [9.839, 1.526, 5.764], [4.943, 9.229, 10.537], [4.915, 3.912, 5.592], [5.806, 4.34, 7.963], [1.827, 7.207, 9.872], [8.024, 2.817, 6.702], [8.181, 3.66, 4.174], [7.894, 5.607, 8.009], [10.756, 3.706, 6.97], [8.515, 10.168, 5.956], [10.512, 10.549, 0.316], [1.105, 9.111, 3.637], [10.811, 8.843, 9.136], [10.678, 6.184, 8.028], [7.786, 8.813, 0.251], [6.131, 6.659, 9.986], [9.173, 0.878, 8.474], [0.076, 2.109, 9.995], [1.309, 4.363, 9.881], [2.877, 9.144, 5.186], [1.225, 1.247, 7.619], [3.36, 2.008, 0.345], [9.112, 3.873, 9.159]], "Zr": [[5.903, 3.852, 3.93], [0.775, 5.374, 5.733], [5.107, 2.589, 9.833], [0.255, 0.057, 9.03], [3.798, 10.701, 10.747], [3.138, 5.442, 10.036], [0.97, 8.665, 0.327], [5.948, 6.555, 8.016], [1.407, 3.201, 8.164], [5.896, 7.436, 3.666], [2.935, 6.112, 2.529]]}}, "structure_relaxed_by_dft": {"cubic_cell_side_angstrom": 10.794, "positions_angstrom": {"Al": [[0.499, 2.285, 3.502], [0.698, 3.377, 0.421], [6.921, 1.311, 1.561], [0.006, 7.563, 3.054], [4.065, 4.367, 7.116], [6.202, 8.138, 0.068], [5.623, 5.688, 0.96], [8.975, 2.152, 9.724], [8.406, 0.942, 6.791], [3.385, 1.342, 4.46], [0.609, 0.812, 5.98], [9.486, 3.302, 5.607], [4.721, 0.314, 7.343], [0.944, 7.524, 8.362]], "Ge": [[4.236, 8.49, 6.053], [8.947, 5.257, 1.175], [8.579, 5.352, 4.178], [7.469, 3.761, 8.045], [8.224, 8.893, 1.9], [9.395, 5.609, 8.96], [6.992, 9.516, 6.349], [9.585, 0.626, 1.499], [1.102, 8.593, 5.47], [3.017, 2.821, 1.815], [2.82, 9.406, 3.143]], "O": [[2.306, 4.427, 6.713], [1.587, 1.393, 4.631], [0.07, 3.715, 4.39], [5.708, 9.154, 5.085], [1.22, 7.103, 1.818], [6.938, 8.158, 7.429], [2.019, 5.68, 4.192], [3.898, 6.509, 0.671], [0.485, 9.92, 6.418], [8.0, 10.684, 2.083], [6.526, 0.307, 7.108], [10.765, 7.309, 4.822], [4.89, 4.301, 0.042], [2.428, 4.426, 1.286], [4.939, 5.347, 2.776], [9.42, 6.123, 2.769], [10.075, 3.977, 1.2], [4.021, 1.124, 6.014], [3.476, 3.441, 8.648], [9.371, 6.309, 10.575], [3.657, 0.129, 3.205], [6.111, 7.346, 1.656], [9.968, 8.597, 1.88], [8.497, 1.762, 0.614], [3.845, 7.92, 3.169], [2.489, 9.53, 1.355], [1.673, 7.442, 6.756], [5.673, 1.102, 0.387], [3.699, 2.814, 3.412], [4.304, 0.887, 8.935], [1.282, 2.353, 1.895], [4.858, 6.872, 5.895], [1.993, 10.213, 9.827], [6.298, 2.218, 2.871], [6.91, 5.842, 4.389], [10.108, 1.125, 3.022], [7.127, 2.496, 9.284], [7.662, 8.335, 3.441], [3.977, 5.961, 8.215], [9.392, 5.287, 5.696], [7.273, 4.901, 1.323], [4.334, 9.372, 7.518], [9.829, 1.525, 5.755], [4.941, 9.204, 10.493], [4.917, 3.915, 5.601], [5.781, 4.3, 7.987], [1.832, 7.19, 9.846], [8.001, 2.805, 6.685], [8.165, 3.638, 4.16], [7.884, 5.59, 7.98], [10.722, 3.696, 6.962], [8.516, 10.146, 5.926], [10.489, 10.523, 0.303], [1.094, 9.091, 3.627], [10.779, 8.801, 9.122], [10.671, 6.182, 7.98], [7.79, 8.797, 0.236], [6.127, 6.629, 9.967], [9.16, 0.878, 8.456], [0.103, 2.119, 9.973], [1.267, 4.398, 9.847], [2.868, 9.152, 5.168], [1.231, 1.248, 7.604], [3.337, 2.003, 0.326], [9.09, 3.867, 9.152]], "Zr": [[5.89, 3.837, 3.927], [0.761, 5.361, 5.727], [5.102, 2.595, 9.81], [0.256, 0.033, 8.992], [3.787, 10.675, 10.714], [3.118, 5.44, 10.006], [0.946, 8.645, 0.329], [5.946, 6.53, 7.993], [1.392, 3.192, 8.164], [5.875, 7.422, 3.674], [2.92, 6.099, 2.52]]}}, "run_times": ["melt and quench on the learned potential PET-MAD-S 1.6 (with VASP's single points, to correct its pressure), 6 runs (96 to 104 atoms): 4,139 to 5,976 s each on 4 vCPUs (AMD EPYC, Intel Xeon).", "r²SCAN+rVV10 relaxation in VASP, 6 runs (96 to 104 atoms): 510 to 1,881 s each on 16 vCPUs (AMD EPYC, Intel Xeon).", "r²SCAN response to a field in VASP, 4 runs (96 to 101 atoms): 885 to 2,990 s each on 16 vCPUs (AMD EPYC, Intel Xeon).", "r²SCAN+rVV10 force constants in VASP, 4 runs (96 to 101 atoms): 689 to 1,395 s each on 16 vCPUs (AMD EPYC, Intel Xeon).", "r²SCAN+rVV10 elastic constants in VASP, 5 runs (96 to 104 atoms): 1,295 to 2,637 s each on 16 vCPUs (AMD EPYC).", "HSE06 levels in VASP, 4 runs (96 to 101 atoms): 159 to 307 s each on 16 vCPUs (AMD EPYC, Intel Xeon).", "r²SCAN optical spectrum in VASP, 4 runs (96 to 101 atoms): 440 to 1,104 s each on 16 vCPUs (AMD EPYC, Intel Xeon).", "r²SCAN+rVV10 elastic constants in VASP, with no result: 3,648 s on 16 vCPUs (Intel Xeon)."]}